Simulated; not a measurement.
{"formula": "Zn2V2O7", "space_group": "C2/c", "property": "point defect", "of": {"defect": "Li on Zn's site"}, "method": {"name": "HSE06 supercell at one k-point, with the atoms held where r²SCAN left them after a search in PBEsol, and corrected for its size", "program": "VASP 6.6.1, with our DFT code for the band gap and the permittivities, and pydefect 0.10.1 for the correction", "known_error": "Only two deep acceptors' levels were checked, which were 0.06 and 0.13 eV deeper than measured."}, "notes": ["Charges from +1 to −1 were calculated, in a supercell of 88 atoms whose images lie 10.1 Å apart. There, at one mean-value k-point, away from Γ, VASP relaxed seven defect structures with PBEsol, and then, with r²SCAN, the best at each charge that the defect held. A relaxation stops, often at its first step in the second functional, once it is predicted to gain under 4 meV more in the first or 8 meV in the second, and that gain is counted. One that runs out of steps may have up to 50 meV left. The size correction (after Kumagai and Oba) uses a static permittivity of 8.7 to 10.6 by axis.", "This Li has no valence electron left to give once the defect's charge is −1, so at +1 the further holes are on the host's atoms, some of which may have formed a new bond. Only the nearest neighbours are listed, so longer bonds may be left out.", "In such a compound of V, HSE06's gap may be too wide as well as too narrow, and the levels' depths err with it.", "The remaining notes are on the crystal's structure and ground state.", "In our tests on thirteen oxides of pentavalent V, the gap in r²SCAN was from 13% narrower than the measured one to 30% wider, and more often wider."], "caution": "Some of these results are doubtful; see the notes after them.", "structure": {"cell": {"a": 7.47, "b": 8.262, "c": 10.1, "beta": 111.62}, "sites": [["Zn", "8f", 0.1773, 0.0744, 0.4791], ["V", "8f", 0.2436, 0.255, 0.7936], ["O", "4e", 0, 0.6879, 0.25], ["O", "8f", 0.1108, 0.096, 0.105], ["O", "8f", 0.2156, 0.2703, 0.3618], ["O", "8f", 0.2169, 0.4163, 0.1143]], "relaxed_in": "r²SCAN", "starting_structure": "a calculated one from the Materials Project"}, "values": {"host_band_gap_eV": 4.04, "stable_charges": [1, -1], "transition_levels": [{"charges": "+1/-1", "above_valence_band_eV": 0.75, "below_conduction_band_eV": 3.28}]}, "ground_state": {"method": "r²SCAN", "program": "our DFT code", "energy_above_hull_meV_per_atom": 0, "magnetic_order": "none"}, "notes_on_the_results": {"notes": ["VASP then ran HSE06 on three of the defect's structures and on the perfect cell, with the atoms held. Those are the states that were stable in r²SCAN or might become so, and the hybrid hasn't tested any other charge. The valence-band top is the perfect cell's highest level, moved by r²SCAN's step from its k-point to the true top, and the gap of 4.0 eV is HSE06's by our DFT code.", "As the Fermi level rises through the gap, the defect's charge goes from +1 to −1. (+1/−1) lies 0.75 eV above the valence-band top and 3.28 eV below the conduction-band bottom. It takes more than one electron at once (negative U), and there the charge 0 lies 0.27 eV higher.", "Counting from the valence-band top, the study from r²SCAN's energies, in the same gap, has (+1/−1) at 0.71 eV.", "At a charge of −1, it has 5 O at 1.97 to 2.12 Å, where Zn had 5 O at 1.94 to 2.09 Å. At a charge of +1, it has 5 O at 1.92 to 2.08 Å, where Zn had 5 O at 1.94 to 2.09 Å, and lies 0.4 Å off the site, and 2 O atoms have moved 0.8 Å off their sites.", "At a charge of 0, HSE06 leaves a force of 1.7 eV/Å, net of any in the perfect cell, on an atom of a localised state that misses being stable by 0.27 eV, so that state might gain up to some tenths of an eV by relaxing."]}, "run_times": {"this_property": ["Our DFT code, r²SCAN single point (22 atoms, 30 k-points): 11 s on 4 vCPUs (AMD EPYC).", "Our DFT code, HSE06 single point with band energies (22 atoms, 30 k-points, bands at 2 k-points): 1.9 min on 16 vCPUs (AMD EPYC).", "Our DFT code, r²SCAN single point with band energies (22 atoms, 75 k-points, bands at 4 k-points): 13 s on 4 vCPUs (AMD EPYC).", "Our DFT code, r²SCAN DFPT Γ-point phonons, permittivity and Born charges with their ground state (22 atoms, 48 k-points, further k-points of its own for the field's response): 45 s on 16 vCPUs (AMD EPYC).", "pydefect, finite-size charge corrections, 17 runs: 2 to 4 s each on 4 vCPUs, summing to 41 s.", "Its runs, timed or not, include those on the perfect crystal, and the semilocal search for the defect's structures."]}}